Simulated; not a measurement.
{"formula": "Ni5Cu", "space_group": "Cmmm", "property": "electric field gradients and quadrupole couplings", "method": {"name": "r²SCAN", "program": "our DFT code", "known_error": "In our tests on 74 crystals, none a known magnet or with a U, 83 quadrupole couplings lay typically 10% from the measured ones, but small ones can be far off, and in four salts with nearly degenerate d orbitals Fe's Mössbauer splittings were mostly 1.6 to 3 times too large."}, "notes": ["The gradients are for atoms at rest. Vzz is the tensor's principal value of largest size. A coupling is the size of eQVzz/h, for the isotope's tabulated quadrupole moment Q (Stone, IAEA, INDC(NDS)-0833, 2021). A site's number counts its element's sites in the structure's order.", "The gradients are those of the magnetic state, whose order, uneven filling of the orbitals or slight distortion can give a site a gradient or an asymmetry that the structure's symmetry forbids. Where it makes a site's atoms differ, the largest is given. An NQR line leaves out the hyperfine field of that order, which would split it.", "The remaining notes are on the crystal's structure and ground state.", "r²SCAN can give a metal moments that are too large, or that the real one lacks, and can choose the wrong order."], "caution": "Some of these results are doubtful; see the notes after them.", "structure": {"cell": {"a": 3.497, "b": 10.447, "c": 3.497}, "sites": [["Ni", "2a", 0, 0, 0], ["Ni", "4i", 0, 0.3323, 0], ["Ni", "4j", 0, 0.1687, 0.5], ["Cu", "2c", 0.5, 0, 0.5]], "relaxed_in": "r²SCAN", "starting_structure": "a calculated one from the Alexandria database"}, "values": {"sites": {"Ni1": {"Vzz_1e21_V_per_m2": 2.85, "asymmetry": 0.02, "isotope": "61Ni", "quadrupole_coupling_size_MHz": 11.2, "highest_NQR_line_MHz": 5.58}, "Ni2": {"Vzz_1e21_V_per_m2": 0.76, "asymmetry": 0.93, "isotope": "61Ni", "quadrupole_coupling_size_MHz": 2.98, "highest_NQR_line_MHz": 1.69}, "Ni3": {"Vzz_1e21_V_per_m2": 0.16, "asymmetry": 0.8, "isotope": "61Ni", "quadrupole_coupling_size_MHz": 0.634, "highest_NQR_line_MHz": 0.35}, "Cu": {"Vzz_1e21_V_per_m2": 0.66, "asymmetry": 0.85, "Vzz_axis": "along b", "isotope": "63Cu", "quadrupole_coupling_size_MHz": 3.54, "highest_NQR_line_MHz": 1.97}}}, "ground_state": {"method": "r²SCAN", "program": "our DFT code", "energy_above_hull_meV_per_atom": 40, "magnetic_order": "ferromagnetic"}, "notes_on_the_results": {"notes": ["By Löwdin's projections, Cu's d orbitals hold 9.74 electrons, and dxy + dx²−y² − (dxz + dyz)/2 − dz² is +0.01, with z along the axis of Vzz. These counts move charge from anions to cations, so they compare only between sites with like neighbours, and to about 0.03 electron. A positive imbalance makes Vzz more positive, but uneven p orbitals, which aren't counted, often outweigh it.", "The gradient at Ni1, Ni2 and Ni3 is less sure than the known error says. In our repeats of gradients over 0.3 × 10²¹ V/m² that passed our other checks, our DFT code's and VASP's sizes differed by over a quarter at 17 of 48 sites of Ni and 12 of 44 of Ir, against 4% of all others.", "At Ni1, Ni2 and Ni3, a coarser mesh of k-points may change the gradient by up to a quarter, or by 0.04 × 10²¹ V/m² where it is small.", "Where the asymmetry is near 1, Vzz's sign and axis say little.", "The remaining notes are on the crystal's structure and ground state.", "Another structure of this formula, one from Alexandria in space group P4/mmm, lies 16 meV per atom below the crystal."]}, "run_times": {"this_property": ["Our DFT code, r²SCAN single point with electric field gradients, 2 runs (6 atoms, spin-polarised): 52 s (2,808 k-points) and 2.0 min (6,144 k-points) on 16 vCPUs (AMD EPYC).", "Our DFT code, r²SCAN single point (6 atoms, 1,344 k-points, spin-polarised): 2.1 min on 4 vCPUs (Intel Xeon).", "Together these used 54 vCPU-minutes."]}}